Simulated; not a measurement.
{"material": "amorphous Si₇₃Al₂₇ oxide", "family": "silicate glasses and oxynitrides", "design": {"base": "Si", "second": "Al", "second_percent": 27, "third": null, "third_percent": 0, "fourth": null, "fourth_percent": 0, "nitrogen": 0}, "nominal_atomic_percent": {"Al": 9.42, "O": 65.1, "Si": 25.48}, "method": "One cell of this glass, which learned potentials quenched from the melt and DFT then relaxed. One cell's values scatter about the glass's. Springs kept the hot anions from pairing. So fast a quench leaves more disorder than a real glass has, and the composition may really crystallise or unmix. VASP then calculated the cells in r²SCAN+rVV10 at one k-point, without spin. A cell counts as relaxed if no force is over 0.15 eV/Å. A learned potential proposes how the ions follow a strain or a field, and directions in which it slides are pinned. That can leave one cell's modulus a fifth too high. The moduli are Voigt's averages, an upper bound. Neighbours are counted within 1.32 times the cation's usual distance to its three nearest anions, and their means are over the cations. The mean bond length averages each kind of bond's median. The formation energy is from the elements' crystals and molecules, whose runs had their own cutoff and k-meshes, with no correction. The electrons' responses are plain r²SCAN's. The spectrum is of independent electrons on a finer mesh, with the empty bands raised by HSE06's shift. Tauc's line is fitted where α is 30,000 to 200,000 per cm, and no gap is given where it ends well below the cells' lowest transitions. The index is at 633 nm, from ε∞ in a finite field, with that spectrum's dispersion.", "check_against_measurements": {"summary": "Against measurements on dense films and bulk glasses of oxides and oxynitrides, this method's mean error, and its root-mean-square error in a change, were: density 1% low and 5% (45 cases); Young's modulus 18% low and 21% (29 cases); index 1% high and 3% (34 cases); dielectric constant κ 3% low and 37% (76 cases); Tauc gap 13% low and 23% (31 cases, and 1 with no value). Over amorphous materials of all sorts, they were 1% high and 2% for 50 bond lengths, and 1% high and 13% for 53 coordination numbers. No formation energy or thermal conductivity was compared.", "properties": {"density": {"bar": "met", "least_change_taken_as_resolved": "12%"}, "Young's modulus": {"bar": "missed, with an error in a change of 21% (23% among films), against a bar of 11% and 64% for predicting no change", "least_change_taken_as_resolved": "26%"}, "refractive index": {"bar": "missed, with an error in a change of 4.1% among films, against a bar of 3.5% and 19% for predicting no change", "least_change_taken_as_resolved": "7%"}, "dielectric constant κ": {"bar": "missed, with an error in a change of 37% (45% among films), against a bar of 15% and 90% for predicting no change", "least_change_taken_as_resolved": "45%"}, "Tauc gap": {"bar": "missed, with an error in a change of 23%, against a bar of 9% and 39% for predicting no change", "least_change_taken_as_resolved": "26%"}, "mean bond length": {"bar": "missed, with an error in a change of 2.7% among films, against a bar of 2% and 22% for predicting no change", "least_change_taken_as_resolved": "4%"}, "mean coordination number": {"bar": "missed, with an error in a change of 13% (15% among films), against a bar of 10% and 69% for predicting no change", "least_change_taken_as_resolved": "17%"}}}, "atoms_in_the_cell": {"Al": 10, "O": 67, "Si": 26}, "density_g_per_cm3": 2.36, "youngs_modulus_gpa": 70.692, "mean_coordination": 3.972, "mean_bond_length_angstrom": 1.653, "formation_energy_ev_per_atom": -2.99, "static_dielectric_constant": 4.648, "refractive_index": 1.501, "tauc_gap_ev": 6.486, "bulk_modulus_gpa": 45.12, "shear_modulus_gpa": 28.531, "electronic_dielectric_constant": 2.228, "hse06_gap_between_levels_at_gamma_ev": 6.225, "failures": [], "structure_from_the_learned_potential": {"cubic_cell_side_angstrom": 11.35, "positions_angstrom": {"Al": [[5.143, 9.96, 5.638], [4.698, 6.971, 9.134], [1.891, 8.445, 2.946], [6.744, 3.048, 5.415], [9.622, 10.143, 10.01], [9.097, 2.703, 2.651], [2.479, 7.891, 10.224], [2.553, 5.567, 3.698], [3.337, 9.397, 7.655], [3.98, 7.542, 4.88]], "O": [[3.615, 2.637, 0.269], [5.121, 1.596, 2.076], [10.529, 10.268, 5.575], [4.476, 1.782, 6.896], [2.923, 8.778, 0.232], [7.801, 1.82, 6.036], [5.72, 3.598, 10.254], [3.101, 7.241, 3.334], [1.163, 4.796, 10.365], [8.833, 11.069, 7.356], [1.037, 8.859, 4.398], [9.008, 5.725, 6.739], [6.754, 6.918, 6.778], [4.067, 8.618, 6.255], [3.309, 3.706, 9.254], [0.992, 5.074, 3.19], [2.859, 2.115, 4.875], [10.178, 5.359, 0.099], [6.434, 10.951, 3.184], [0.187, 4.855, 5.635], [10.505, 9.398, 8.235], [7.424, 8.552, 2.642], [10.375, 9.499, 0.137], [0.394, 7.255, 6.967], [1.638, 9.543, 7.543], [6.221, 4.194, 6.608], [7.648, 1.913, 3.087], [8.838, 8.478, 6.417], [3.231, 6.23, 10.025], [7.658, 4.712, 0.282], [8.283, 7.303, 0.009], [0.531, 2.653, 4.037], [9.692, 2.011, 1.22], [1.792, 5.261, 7.829], [5.294, 8.816, 4.19], [6.603, 0.835, 8.153], [4.453, 10.703, 7.725], [0.615, 8.065, 1.77], [6.147, 6.314, 2.756], [5.134, 9.373, 1.535], [6.671, 10.677, 5.991], [9.829, 3.942, 3.596], [3.637, 0.019, 0.602], [6.207, 7.39, 9.782], [4.442, 1.374, 9.506], [5.557, 1.815, 4.592], [4.006, 11.141, 5.064], [1.042, 0.192, 4.223], [2.714, 9.892, 2.517], [8.095, 9.385, 9.786], [8.759, 6.21, 2.185], [10.425, 5.03, 8.827], [2.41, 1.595, 2.372], [2.428, 6.186, 5.435], [4.607, 5.949, 7.762], [6.603, 4.134, 4.037], [10.659, 2.943, 10.37], [8.068, 2.389, 10.515], [0.901, 7.912, 9.533], [7.847, 4.558, 8.982], [8.702, 7.041, 8.874], [3.996, 4.671, 3.262], [5.065, 6.074, 5.107], [9.816, 0.461, 10.297], [8.124, 6.841, 4.54], [10.653, 10.129, 2.842], [3.682, 8.404, 9.019]], "Si": [[7.616, 6.98, 3.028], [5.458, 5.167, 3.68], [4.295, 2.835, 10.171], [0.003, 4.191, 4.119], [6.056, 9.409, 2.848], [5.692, 5.684, 6.65], [8.98, 5.542, 8.353], [7.312, 3.792, 10.319], [1.715, 1.6, 3.837], [1.171, 5.883, 6.463], [4.152, 1.329, 5.385], [10.939, 4.519, 10.28], [4.993, 0.813, 8.116], [7.733, 7.832, 9.925], [6.23, 1.196, 3.159], [0.576, 8.464, 8.063], [10.947, 9.233, 1.548], [8.232, 7.019, 6.123], [3.605, 9.854, 1.189], [9.644, 9.796, 6.829], [0.178, 10.194, 4.311], [7.475, 0.453, 6.828], [2.367, 4.993, 9.309], [9.565, 1.891, 10.956], [8.737, 5.888, 0.606], [3.666, 1.451, 1.358]]}}, "structure_relaxed_by_dft": {"cubic_cell_side_angstrom": 11.34, "positions_angstrom": {"Al": [[5.14, 9.95, 5.637], [4.688, 6.959, 9.117], [1.903, 8.439, 2.943], [6.752, 3.051, 5.397], [9.608, 10.127, 9.992], [9.086, 2.705, 2.645], [2.478, 7.877, 10.225], [2.552, 5.562, 3.694], [3.33, 9.388, 7.648], [3.985, 7.54, 4.869]], "O": [[3.601, 2.639, 0.269], [5.092, 1.592, 2.086], [10.522, 10.247, 5.582], [4.464, 1.779, 6.894], [2.931, 8.76, 0.242], [7.805, 1.821, 6.013], [5.712, 3.596, 10.253], [3.107, 7.232, 3.326], [1.173, 4.782, 10.359], [8.829, 11.064, 7.358], [1.048, 8.847, 4.396], [8.992, 5.712, 6.73], [6.74, 6.911, 6.782], [4.059, 8.613, 6.247], [3.311, 3.697, 9.232], [0.988, 5.079, 3.186], [2.854, 2.121, 4.862], [10.177, 5.369, 0.09], [6.427, 10.947, 3.193], [0.184, 4.857, 5.631], [10.489, 9.388, 8.249], [7.436, 8.555, 2.642], [10.33, 9.482, 0.144], [0.386, 7.255, 6.962], [1.63, 9.538, 7.55], [6.213, 4.184, 6.594], [7.632, 1.919, 3.061], [8.829, 8.466, 6.429], [3.234, 6.22, 10.017], [7.66, 4.699, 0.293], [8.257, 7.294, 0.015], [0.518, 2.657, 4.027], [9.69, 2.01, 1.22], [1.789, 5.264, 7.821], [5.297, 8.806, 4.187], [6.601, 0.843, 8.139], [4.455, 10.687, 7.716], [0.627, 8.073, 1.761], [6.148, 6.314, 2.736], [5.151, 9.367, 1.525], [6.67, 10.667, 5.985], [9.806, 3.948, 3.592], [3.619, 0.016, 0.596], [6.196, 7.376, 9.762], [4.443, 1.368, 9.504], [5.555, 1.824, 4.592], [4.014, 11.134, 5.049], [1.036, 0.193, 4.233], [2.75, 9.879, 2.538], [8.077, 9.379, 9.768], [8.771, 6.215, 2.187], [10.43, 5.03, 8.81], [2.383, 1.589, 2.363], [2.429, 6.187, 5.429], [4.584, 5.943, 7.743], [6.611, 4.137, 4.022], [10.638, 2.944, 10.354], [8.05, 2.369, 10.515], [0.9, 7.894, 9.536], [7.847, 4.542, 8.982], [8.697, 7.026, 8.874], [3.994, 4.665, 3.256], [5.069, 6.072, 5.091], [9.817, 0.454, 10.279], [8.104, 6.842, 4.538], [10.641, 10.111, 2.851], [3.67, 8.391, 9.01]], "Si": [[7.617, 6.979, 3.02], [5.46, 5.166, 3.663], [4.289, 2.831, 10.163], [11.333, 4.198, 4.112], [6.062, 9.405, 2.848], [5.679, 5.675, 6.636], [8.976, 5.529, 8.346], [7.307, 3.78, 10.319], [1.701, 1.603, 3.834], [1.168, 5.886, 6.455], [4.146, 1.335, 5.378], [10.935, 4.516, 10.266], [4.991, 0.811, 8.11], [7.72, 7.824, 9.914], [6.216, 1.201, 3.155], [0.57, 8.454, 8.068], [10.921, 9.221, 1.547], [8.217, 7.012, 6.122], [3.617, 9.843, 1.193], [9.633, 9.786, 6.836], [0.181, 10.179, 4.318], [7.477, 0.458, 6.815], [2.37, 4.985, 9.296], [9.557, 1.88, 10.945], [8.734, 5.884, 0.607], [3.644, 1.448, 1.356]]}}, "run_times": ["melt and quench on the learned potential PET-MAD-S 1.6 (with VASP's single points, to correct its pressure) (103 atoms): 8,175 s on 4 vCPUs (AMD EPYC).", "r²SCAN+rVV10 relaxation in VASP, 6 runs (98 to 103 atoms): 189 to 443 s each on 16 vCPUs (AMD EPYC, Intel Xeon).", "r²SCAN response to a field in VASP, 4 runs (98 to 103 atoms): 607 to 1,367 s each on 16 vCPUs (AMD EPYC, Intel Xeon).", "r²SCAN+rVV10 force constants in VASP, 4 runs (98 to 103 atoms): 367 to 532 s each on 16 vCPUs (AMD EPYC, Intel Xeon).", "r²SCAN+rVV10 elastic constants in VASP, 6 runs (98 to 103 atoms): 627 to 1,026 s each on 16 vCPUs (AMD EPYC, Intel Xeon).", "HSE06 levels in VASP, 4 runs (98 to 103 atoms): 103 to 139 s each on 16 vCPUs (AMD EPYC, Intel Xeon).", "r²SCAN optical spectrum in VASP, 4 runs (98 to 103 atoms): 355 to 432 s each on 16 vCPUs (Intel Xeon).", "melt and quench on the learned potential PET-MAD-S 1.6, 5 runs (98 to 103 atoms): 3,078 to 7,150 s each on 4 vCPUs (AMD EPYC, Intel Xeon).", "r²SCAN response to a field in VASP (again, by damped steps, as the Born charges had missed their sum rule), 3 runs (98 to 103 atoms): 985 to 2,773 s each on 16 vCPUs (AMD EPYC, Intel Xeon)."]}